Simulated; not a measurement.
{"property": "XPS core-level shifts at a defect", "host": "monoclinic HfO₂", "formula": "HfO2", "space_group": "P2_1/c", "defect": "an interstitial N", "symbol": "N_i(+1)", "charge": 1, "series": ["Core-level shifts of N in monoclinic HfO₂", "Core-level shifts of the host's atoms around an interstitial guest in monoclinic HfO₂"], "method": "Every value is calculated by DFT, and not measured, in the plane-wave PAW program VASP 6.6.1. The cell has 144 sites, on a lattice from r²SCAN in our DFT code, with one mean-value k-point, a cutoff of 410 eV and the PAW files Hf_sv_GW, N and O. The start is the lowest state of this charge in an earlier search of many sites, shapes and spins, in r²SCAN and HSE06. Its relaxation is in the meta-GGA r²SCAN, as a closed shell. That state's bonds, charges and core levels are used to choose at most three atoms, within 5.5 Å of the defect. On that structure, r²SCAN, the screened hybrid HSE06 and the GGA PBEsol give each one's binding energy as the difference of two total energies (ΔSCF), without and with a whole core hole. Its electron leaves the cell, the valence electrons relax, and the atoms and the other core electrons are held. The hole has no spin, and there is no spin–orbit coupling. Such an energy holds a constant of the PAW file, so only its shift is given, from a reference in the same supercell. Our own code aligns each cell with the perfect one by its far atoms' core levels, and takes out the potential of a charged defect's images, as Kumagai and Oba's point charges (Phys. Rev. B 89, 195205) in the crystal's calculated static permittivity. Bader charges are from critic2, with the smooth valence density summed in the whole density's basins, so they can differ from all-electron ones. The warm-ups start from neutral atoms' density, which in a charged cell draws a harmless warning from VASP's mixer (BRMIX).", "definitions": "A positive shift is to a higher binding energy. It's that between two peaks of one sample, with one Fermi level, in the limit of few defects. A defect that moves the Fermi level also moves all the peaks together, which isn't counted. A charged defect's own potential is counted, with no screening by free carriers or by a nearby defect of the other sign. The initial-state part is from the Kohn–Sham core level in the ground state, and the screening part is the rest, which is negative where the electrons screen the hole better than at the reference. The final state is the one that an SCF with a closed shell reached, and there are no satellites, widths or intensities. Few atoms lie beside a dilute defect, so a shift doesn't show that its peak could be seen. A small v is a vacancy.", "lab_check": "This method missed its lab check, whose mark was a mean miss of 25%. On 36 shifts of a host's atom with one or two known bonds changed, r²SCAN's mean miss was 0.63 eV, or 56% of the measured shifts' mean size (59% in HSE06 and 52% in PBEsol). Of the 34 that were measured at 0.3 eV or more, it gave 33 the right sign and 1 almost no shift, but it gave the smaller shift of Si–H in silicon the wrong sign. All are lines of O, C, Si, Ge or As, so no metal's line was checked, and none was measured at a lone defect in a bulk crystal. They are of the same bond at a surface, at an interface or in a film, where its strain, screening and charge differ. Our shift was too large in 13 of the 14 where our defect was charged (mostly O–H), and too small in 15 of the 22 where it was neutral. On 6 shifts between two forms of a guest, mostly in heavily doped or implanted samples, r²SCAN's mean miss was 2.55 eV (89%), with every sign right. Most of that miss is from two shifts in SiO₂ between forms of opposite charge, which it made about 2.5 times too large.", "known_error": "In our tests in r²SCAN, a cell about twice as large moved 35 shifts at 16 charged defects by a mean 0.02 eV (1.5% of their mean size) and at most 0.08, and 12 shifts at 6 neutral ones by a mean 0.04 eV (6%) and at most 0.15, at a deep defect in silicon. A cutoff of 600 eV with harder PAW files for the light elements moved 20 shifts by a mean 0.01 eV (0.7%). Like atoms' core levels in the perfect cells differ by up to 0.04 eV, and mostly by under 0.01, so a shift of under 0.1 eV means little. Searching 61 defects again, with three times the random moves, found a lower state at 7 of their 183 stable charges (4%).", "notes": ["In our tests on a few gas molecules, this PAW file for Hf, with its frozen core, made Hf 4f shifts from the HfO₂ molecule's line about 0.3 eV (19%) larger than all-electron ΔSCF's in PySCF."], "lines": [{"line": "N 1s", "atom": "N1", "which": "the defect's own N", "neighbours_in_r²SCAN": "2 O at 1.47 to 1.52 Å and 2 Hf at 2.16 to 2.45 Å", "Bader_charge_in_r²SCAN_e": -0.17, "against": "the line of N_O(-1) in the same crystal", "shift_eV": {"r²SCAN": 5.55, "HSE06": 5.7, "PBEsol": 5.29}, "agreement_between_methods": "The three methods agree on the sign. They span 0.41 eV, or 7% of their mean size.", "parts_in_r²SCAN_eV": {"initial_state": 4.98, "screening": 0.57}, "alignment_and_images_included_in_r²SCAN_eV": 0.42, "reference_sites_in_r²SCAN": [{"neighbours": "4 Hf at 2.10 to 2.17 Å and 4 O at 2.57 to 2.70 Å", "Bader_charge_e": -1.7}]}, {"line": "Hf 4f", "atom": "Hf6", "which": "the Hf whose bonds the defect changes most, or one of several such, which is on or near a site of its own, 2.4 Å from the nearest part of the defect", "neighbours_in_r²SCAN": "7 O at 2.05 to 2.30 Å and 1 N at 2.45 Å", "Bader_charge_in_r²SCAN_e": 2.66, "against": "the line of Hf in the perfect crystal", "shift_eV": {"r²SCAN": 0.12, "HSE06": 0.12, "PBEsol": 0.11}, "agreement_between_methods": "The three methods agree on the sign. They span 0.01 eV, or 9% of their mean size.", "parts_in_r²SCAN_eV": {"initial_state": 0.19, "screening": -0.07}, "alignment_and_images_included_in_r²SCAN_eV": 0.24, "reference_sites_in_r²SCAN": [{"neighbours": "7 O at 2.04 to 2.25 Å", "Bader_charge_e": 2.65}]}, {"line": "O 1s", "atom": "O2", "which": "the O whose bonds the defect changes most, or one of several such, which is on or near a site of its own, 1.5 Å from the nearest part of the defect", "neighbours_in_r²SCAN": "1 N at 1.47 Å and 3 Hf at 2.13 to 2.36 Å", "Bader_charge_in_r²SCAN_e": -0.93, "against": "the line of O on the same kind of site in the perfect crystal", "shift_eV": {"r²SCAN": 2.39, "HSE06": 2.45, "PBEsol": 2.34}, "shift_from_the_mean_line_of_all_its_sites_eV": {"r²SCAN": 2.15, "HSE06": 2.19, "PBEsol": 2.11}, "agreement_between_methods": "The three methods agree on the sign. They span 0.11 eV, or 5% of their mean size.", "parts_in_r²SCAN_eV": {"initial_state": 2.41, "screening": -0.02}, "alignment_and_images_included_in_r²SCAN_eV": 0.24, "reference_sites_in_r²SCAN": [{"share": 0.5, "neighbours": "4 Hf at 2.14 to 2.25 Å", "Bader_charge_e": -1.35, "shift_from_the_mean_eV": 0.24}, {"is_this_atom's": true, "share": 0.5, "neighbours": "3 Hf at 2.04 to 2.14 Å", "Bader_charge_e": -1.29, "shift_from_the_mean_eV": -0.24}]}], "structure_in_r²SCAN": {"shape": "One N lies between the sites, with 2 O at 1.47 to 1.52 Å and 2 Hf at 2.16 to 2.45 Å.", "largest_force_eV_per_Å": 0.04, "triplet_above_the_closed_shell_at_this_structure_and_k_point_eV": 3.76, "nearest_and_most_shifted_atoms": {"columns": "atom, x, y and z (Å from the defect's middle), Bader charge (e), and initial-state shift (eV; Hf 4f, N 1s and O 1s) from its own site in the perfect crystal, or for one of the defect's own atoms from its reference", "rows": ["N1 0.000 0.000 0.000 -0.17 +4.98", "O2 0.247 1.369 -0.462 -0.93 +2.41", "O3 -0.187 -0.844 -1.254 -0.96 +2.35", "Hf4 1.809 -0.039 -1.176 +2.58 +0.19", "O5 0.000 0.834 2.264 -1.26 +0.22", "Hf6 -1.603 -0.363 1.812 +2.66 +0.19", "O7 -0.582 -2.058 1.242 -1.28 +0.09", "O8 -2.397 1.131 0.470 -1.34 +0.10", "O9 2.367 -1.498 0.241 -1.34 +0.21", "O10 2.708 1.078 0.454 -1.35 +0.41", "Hf11 1.224 2.247 1.498 +2.65 +0.40", "Hf12 -1.321 -2.647 -0.685 +2.65 +0.40", "O13 -1.933 1.176 -2.153 -1.35 +0.28", "Hf14 -1.402 2.694 -0.744 +2.63 +0.19", "O15 -2.823 -1.425 0.229 -1.35 +0.14", "O16 0.916 0.667 -3.017 -1.30 +0.23", "Hf17 -0.851 -0.334 -3.368 +2.65 +0.38", "O18 2.727 -1.520 -2.362 -1.35 +0.36", "O19 -2.347 -4.106 0.467 -1.34 +0.36"]}, "references": {"N_O(-1)": "One N lies on a 4-fold site of O, with 4 Hf at 2.10 to 2.17 Å and 4 O at 2.57 to 2.70 Å. The site of O that holds N is of kind 1 of 2, which has 4 Hf at 2.14 to 2.25 Å in the perfect crystal."}, "primitive_cell_Å": ["5.1136 0.0000 -0.0068", "0.0000 5.1816 0.0000", "-0.8647 0.0000 5.2237"], "supercell_matrix": [[-1, 2, -1], [1, 2, 1], [2, -1, -1]], "nearest_image_Å": 12.4}, "run_times": ["r²SCAN relaxation in VASP, with core levels and a triplet's single point, 2 runs (144 to 145 atoms): 472 to 767 s each on 16 vCPUs (AMD EPYC, Intel Xeon).", "r²SCAN relaxation of the perfect cell in VASP, with core levels and Bader charges (144 atoms): 341 s on 16 vCPUs (AMD EPYC).", "r²SCAN single point in VASP, and its Bader charges in critic2, 3 runs (144 to 145 atoms): 270 to 360 s each on 16 vCPUs (AMD EPYC, Intel Xeon).", "r²SCAN single points without a core hole and with each, in VASP, from a semilocal warm-up, 4 runs (144 to 145 atoms): 404 to 1,107 s each on 16 vCPUs (AMD EPYC, Intel Xeon).", "HSE06 single point without a core hole, in VASP, from a semilocal warm-up, 3 runs (144 to 145 atoms): 1,096 to 1,514 s each on 16 vCPUs (AMD EPYC, Intel Xeon).", "HSE06 single point with a core hole, in VASP, from a semilocal warm-up, 7 runs (144 to 145 atoms): 1,254 to 2,137 s each on 16 vCPUs (AMD EPYC, Intel Xeon).", "PBEsol single points without a core hole and with each, in VASP, from a semilocal warm-up, 4 runs (144 to 145 atoms): 370 to 549 s each on 16 vCPUs (AMD EPYC, Intel Xeon).", "PBEsol single point without a core hole, in VASP, from a semilocal warm-up (144 atoms): 222 s on 16 vCPUs (AMD EPYC)."]}